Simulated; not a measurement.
{"formula": "Ca2ScTaO6", "space_group": "P2_1/c", "property": "electronic permittivity and Born charges", "method": {"name": "HSE06 perturbation theory, with the ions held, on the structure from r²SCAN", "program": "dft", "known_error": "In our tests of HSE06 on 19 crystals without moments, the electronic permittivity was typically 2% from the measured one, and at worst 35% too low."}, "notes": ["The indices and the reflectance, at normal incidence, hold well below the gap and above the vibrations, and the polarisability is by Clausius and Mossotti's relation. A single permittivity is a mean over directions, and the single index and the reflectance follow from the mean electronic permittivity. The principal indices are listed lowest first, and the birefringence is their spread.", "Tensors have x along a and y in the plane of a and b, and a Born tensor is that of the atom at its site's listed position, with a row for each direction of the field. An element's sites are numbered in the structure's order.", "The structure's stability wasn't tested in HSE06.", "The values leave out spin–orbit coupling.", "The remaining notes are on the crystal's structure and ground state.", "In a wide-gap oxide of Ti, V, Nb, Ta, Mo or W, the gap in r²SCAN is typically 0 to 15% below the measured edge of absorption, by our tests."], "structure": {"cell": {"a": 5.487, "b": 5.655, "c": 9.586, "beta": 124.97}, "sites": [["Ca", "4e", 0.2612, 0.0507, 0.7486], ["Sc", "2a", 0, 0, 0], ["Ta", "2d", 0.5, 0, 0.5], ["O", "4e", 0.1598, 0.0337, 0.2573], ["O", "4e", 0.2576, 0.6964, 0.0492], ["O", "4e", 0.3601, 0.2108, 0.0536]], "relaxed_in": "r²SCAN", "starting_structure": "a calculated one from the Materials Project"}, "values": {"electronic_permittivity": 4.02, "refractive_index": 2.0, "principal_refractive_indices": [1.995, 2.007, 2.009], "birefringence": 0.015, "reflectance_below_the_gap": 0.112, "electronic_polarisability_Å3_per_formula_unit": 14.6, "electronic_permittivity_tensor": [[4.02, 0, -0.02], [0, 4.04, 0], [-0.02, 0, 3.99]], "born_charges_e": [{"site": "Ca", "mean": 2.41, "tensor": [[2.45, -0.11, -0.06], [-0.16, 2.4, 0.04], [0.03, 0.1, 2.36]]}, {"site": "Sc", "mean": 4.42, "tensor": [[4.35, -0.37, 0.51], [0.28, 4.5, 0.07], [-0.42, 0.21, 4.39]]}, {"site": "Ta", "mean": 6.6, "tensor": [[6.6, -0.36, -0.49], [0.15, 6.63, -0.1], [0.27, -0.18, 6.58]]}, {"site": "O1", "mean": -2.64, "tensor": [[-1.99, -0.02, -0.28], [-0.12, -1.75, 0.12], [-0.29, 0.13, -4.19]]}, {"site": "O2", "mean": -2.63, "tensor": [[-3.18, 1.16, 0.17], [1.19, -2.89, -0.08], [0.17, -0.05, -1.82]]}, {"site": "O3", "mean": -2.64, "tensor": [[-2.76, -1.17, 0.16], [-1.19, -3.32, 0.29], [0.16, 0.27, -1.84]]}]}, "ground_state": {"method": "r²SCAN", "program": "dft", "energy_above_hull_meV_per_atom": 0, "magnetic_order": "none"}, "run_times": {"this_property": ["HSE06 single point (20 atoms, 12 k-points): 16 s on 16 vCPUs (Intel Xeon).", "HSE06 DFPT permittivity and Born charges with their ground state (20 atoms, 12 k-points, further k-points of its own for the field's response): 81 s on 16 vCPUs (Intel Xeon).", "Together these used 26 vCPU-minutes."]}}